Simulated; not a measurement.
{"formula": "BaFeSi4O10", "space_group": "P4/ncc", "property": "the elastic constants, and the bulk, shear and Young's moduli", "method": {"name": "small strains, starting from the crystal as relaxed in LAK", "program": "VASP 6.6.1", "run_in": "LAK", "as_run": ["VASP strained the relaxed crystal, in LAK."], "by_quantity": ["bulk modulus: LAK, Hill's mean"], "in_general": "The cell is strained slightly along each independent direction, its atoms are relaxed, and the elastic constants are read from the stresses, in the ground state's own method and magnetic order. The moduli are Hill's means for a dense polycrystal at 0 K. They say how a perfect crystal gives at first, and nothing of when it yields or breaks. Our DFT code, VASP or ABINIT gives the forces and stresses, and our own scripts fit the constants to them. Outside our DFT code they also relax the atoms, and they correct VASP's stress for its cutoff."}, "notes": ["VASP strained the relaxed crystal, in LAK."], "structure": {"origin_choice": 2, "cell": {"a": 7.547, "c": 16.261}, "sites": [["Ba", "4b", 0.75, 0.25, 0], ["Fe", "4c", 0.25, 0.25, 0.0921], ["Si", "16g", 0.0189, 0.0652, 0.3449], ["O", "8f", 0.5275, 0.4725, 0.25], ["O", "16g", 0.003, 0.2221, 0.8624], ["O", "16g", 0.0263, 0.1108, 0.0911]], "relaxed_in": "LAK", "starting_structure": "a measured one from the Crystallography Open Database"}, "values": {"bulk_modulus_in_GPa": 91, "shear_modulus_in_GPa": 30, "Young's_modulus_in_GPa": 82}, "notes_on_the_results": {"notes": ["Elastic constants in GPa (atoms relaxed under strains of about 1%, x along a and y in the plane of a and b): C₁₁ = 178, C₁₂ = 97.9, C₁₃ = 61.5, C₃₃ = 93.4, C₄₄ = 20.1, C₆₆ = 46.9.", "A polycrystal, by Hill's mean: bulk modulus 91.5 GPa, shear modulus 30.3 GPa, Young's modulus 82.0 GPa, Poisson's ratio 0.35."]}, "run_times": {"this_calculation": ["The learned potential PET-OMat, finite-difference Hessian to precondition DFT's relaxation, 5 runs (64 atoms): 15 to 23 s each on 4 vCPUs (Intel Xeon), summing to 92 s.", "VASP, LAK relaxation in a fixed cell for the elastic constants, 5 runs (64 atoms, 32 k-points, spin-polarised): from 69 min (4 steps) to 5.5 h (14 steps) on 32 vCPUs, summing to 22 h.", "Together these used 717 vCPU-hours."]}}